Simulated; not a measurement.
{"formula": "Pd6Ag5Sn", "space_group": "P2/m", "property": "optical response and colour of a metal", "method": {"name": "r²SCAN", "program": "dft", "known_error": "In our tests on 21 metals, its reflectance near 633 nm missed the measured one by 4 percentage points in the median, but by 19 to 28 in copper, TiN and AuAl₂, and in an earlier test by 38 in VN."}, "notes": ["The spectrum is that of independent particles, without local fields or spin–orbit coupling. The free electrons' damping isn't calculated, but taken as 0.1 eV. The transitions between bands are smeared by 0.1 eV, and their lifetimes, which would smooth peaks and dips, are left out.", "A reflectance is a flat surface's at normal incidence, and the colour is that of its mirror reflection in daylight. They and ε are means over polarisations. The film is free-standing and has that mean ε, and the sunlight is AM1.5G. The sphere is far smaller than the wavelength, and a value for a range is a mean over photon energy.", "r²SCAN puts the filled d bands of Ag too high, so any transitions from them begin too low, in a true metal by some tenths of an eV.", "The lowest plasmon is taken as the first energy at which ε₁ rises through zero with an ε₂ under 2, or under 5 if that zero is sharp."], "values": {"unscreened_plasma_energy_of_free_electrons_eV": 5.09, "least_unscreened_plasma_energy_over_polarisations_eV": 4.7, "polarisation_of_plasmon_and_onset": "in the direction in which the crystal conducts best", "lowest_plasmon_eV": null, "interband_onset_eV": null, "reflectance_percent": {"450 nm": 54, "550 nm": 58, "633 nm": 63, "650 nm": 63}, "permittivity_at_633_nm": {"ε1": -8.4, "ε2": 16}, "interband_ε2": {"0.5 eV": 72, "0.75 eV": 36, "1 eV": 26, "1.25 eV": 23, "1.5 eV": 21, "2 eV": 15, "3 eV": 8.8, "5 eV": 4.7}, "plasmonic_quality_−ε1/ε2_at_633_nm": 0.53, "colour_CIELAB": {"L*": 81, "a*": 2, "b*": 5, "C*": 5}, "sunlight_absorbed_by_an_opaque_piece_percent": 35, "daylight_through_a_10_nm_film_percent": 30, "width_of_hyperbolic_range_eV": 0.0, "absorption_of_a_small_sphere_in_water_um2_per_um3": {"400 to 700 nm": 23, "700 to 1350 nm": 5.2}, "mean_interband_ε2_from_800_to_2500_nm": 31}, "structure": {"cell": {"a": 4.664, "b": 6.061, "c": 7.016, "beta": 100.26}, "sites": [["Pd", "2i", 0, 0.2577, 0], ["Pd", "4o", 0.35, 0.2529, 0.6753], ["Ag", "1d", 0.5, 0, 0], ["Ag", "2m", 0.1558, 0, 0.3372], ["Ag", "2n", 0.1572, 0.5, 0.3442], ["Sn", "1e", 0.5, 0.5, 0]], "relaxed_in": "r²SCAN", "starting_structure": "a calculated one from the Alexandria database"}, "ground_state": {"method": "r²SCAN", "program": "dft", "energy_above_hull_meV_per_atom": 19, "magnetic_order": "none"}, "notes_on_the_results": {"notes": ["The free electrons' plasma energy is 5.09 eV (5.8 at 33° from a, 4.7 at 23° from c and 4.7 along b). The plasmon is given for light polarised in the direction in which the crystal conducts best. That polarisation's ε₁ first rises through zero at 6.46 eV, but with an ε₂ of 3.3 that is too damped to count as a plasmon. With such a loss a zero counts only if its width is under a fifth of its energy, and this one's width is more than that energy. That polarisation has no plasmon up to 24 eV.", "For light polarised in the direction in which the crystal conducts best, the ε₂ of the transitions between bands is already over 1 at 0.3 eV, the lowest energy that is looked at, so no onset is given.", "At 633 nm, depending on the polarisation, the reflectance runs from 62 to 64%, a contrast of 2 points.", "The absorption of a small sphere of it in water has no strong, clear peak between 0.5 and 5 eV, but rises to 84 μm² per μm³ by 5 eV. The sphere's plasmon needs ε₁ near −3.5 and a small ε₂.", "From 6.25 eV to 6.64 eV, ε₁ is negative for one polarisation and positive for another. But to count as hyperbolic it has to be larger in size than ε₂ in both, and no such range is 0.05 eV wide. Within that stretch it comes nearest at 6.53 eV, where ε is −0.14 + 3.2i along b and 0.14 + 3.3i at 20° from a."]}, "run_times": {"this_property": ["r²SCAN single point with independent-particle optics (12 atoms, 288 k-points, 201 bands, k·p interpolation between the k-points): 1.7 min on 16 vCPUs (AMD EPYC)."]}}